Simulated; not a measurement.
{"formula": "Sc0.108Y0.892N", "space_group": "Fm-3m", "property": "random alloy", "of": {"alloy": "Sc1-xYxN", "x": 0.892}, "method": {"name": "r²SCAN on a special quasirandom cell of 130 atoms, at 0 K and without the entropy of mixing; the gap is HSE06's without spin–orbit coupling, self-consistent on one k-point, plus what a dense mesh adds in the end members, and with degenerate band edges averaged", "program": "The DFT code, and icet 4.0 for the arrangement", "known_error": "In our tests on 150 semiconductors to which it gave 1 to 4 eV, HSE06 missed the measured gap by 0.3 eV on average, and was up to about 1 eV too narrow in ionic ones; in 15 alloys, mostly of tetrahedral semiconductors, its bowing was 0.2 eV off on average."}, "notes": ["The gap with spin–orbit coupling is HSE06's, less the 0.02 eV that the coupling takes from the end members' gaps in r²SCAN, in proportion.", "The distances are means over each shared site's 6 nearest atoms.", "The formation energy is relative to hcp Sc (ferromagnetic in r²SCAN, unlike the real metal; the moments lower it by about 40 meV per atom), hcp Y (ferromagnetic in r²SCAN, unlike the real metal; the moments lower it by about 40 meV per atom) and N₂ molecules.", "Our list of phases has no other structure of this formula, so none was compared."], "values": {"band_gap_eV": 1.09, "band_gap_with_spin_orbit_eV": 1.07, "gap_type": "indirect", "valence_top_at": "Γ", "conduction_bottom_at": "X", "least_direct_gap_eV": 1.59, "bowing_at_this_x_eV": -0.12, "end_members_gaps_in_this_structure_eV": {"ScN": 0.92, "YN": 1.1}, "mixing_energy_meV_per_atom": 23.9, "interaction_parameter_eV_per_shared_site": 0.497, "formation_energy_eV_per_atom": -1.959, "density_g_per_cm3": 5.69, "volume_Å3_per_atom": 14.33, "volume_above_vegards_law_percent": 0.3, "mean_nearest_neighbour_distances_Å": {"Sc–N": 2.37, "Y–N": 2.44}}, "structure": {"cell": {"a": 4.858}, "sites": [[{"Sc": 0.108, "Y": 0.892}, "4a", 0, 0, 0], ["N", "4b", 0.5, 0.5, 0.5]], "relaxed_in": "r²SCAN", "starting_structure": "one between the relaxed ScN and YN, both begun in the structure of ScN, which is a measured one from the Crystallography Open Database"}, "ground_state": {"method": "r²SCAN", "program": "dft", "energy_above_hull_meV_per_atom": 24}, "notes_on_the_results": {"notes": ["The structure is the supercell's average, in ScN's symmetry, and the atoms lie up to 0.11 Å from its sites. A learned potential took the relaxation's first steps, and DFT finished it."]}, "run_times": {"this_property": ["r²SCAN single point, 10 runs (2 atoms): from 2 s (7×7×7 k-mesh, spin-polarised) to 6 s (520 k-points) on 4 vCPUs (AMD EPYC), summing to 34 s.", "r²SCAN relaxation, 2 runs (2 atoms, 9×9×9 k-mesh, 4 steps): 2 to 5 s each on 4 vCPUs (AMD EPYC).", "r²SCAN relaxation (130 atoms, 2×2×2 k-mesh, 5 steps): 2.7 min on 16 vCPUs (AMD EPYC).", "r²SCAN single point with band energies, 6 runs (2 atoms): from 2 s (10×10×10 k-mesh, bands at 12 k-points) to 4 s (65 k-points, bands at 2 k-points) on 4 vCPUs (AMD EPYC), summing to 21 s.", "r²SCAN single point with band energies (130 atoms, 1 k-point, bands at 4 k-points): 32 s on 16 vCPUs (AMD EPYC).", "The learned potential PET-MAD, first guess at the structure, which DFT may not use (2 atoms): 16 s on 4 vCPUs (AMD EPYC).", "The learned potential PET-MAD, relaxations of the shaken end members, with the choice of their supercell (130 atoms): 33 s on 4 vCPUs (Intel Xeon).", "HSE06 single point with band energies, 4 runs (2 atoms, bands at 2 k-points): from 5 s to 10 s (both of those: 65 k-points) on 16 vCPUs (AMD EPYC), summing to 33 s.", "icet and the learned potential PET-MAD, search for a special quasirandom structure, and its relaxation to start DFT from (130 atoms): 31 s on 4 vCPUs (Intel Xeon).", "r²SCAN+SOC single point with band energies, 2 runs (2 atoms, 65 k-points, bands at 2 k-points): 5 to 6 s each on 4 vCPUs (AMD EPYC).", "HSE06 single point with unfolded bands (130 atoms, 1 k-point, bands at 2 k-points): 34 min on 16 vCPUs (AMD EPYC).", "Together these used 10 vCPU-hours.", "Its runs, timed or not, include those on its pure end members."]}}